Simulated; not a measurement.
{"formula": "SrC2O2N2", "space_group": "R3c", "property": "Pockels effect", "method": {"name": "r²SCAN perturbation theory for χ⁽²⁾, the Raman tensors, the Born charges and the vibrations at Γ, in a clamped cell at 0 K and at low optical frequency", "program": "The DFT code, with our own scripts for combining those by Veithen, Gonze and Ghosez's formula", "known_error": "The error of these figures isn't known, since our tests against measurement counted no such run."}, "notes": ["A direction in square brackets is a lattice vector's.", "The remaining notes are on the crystal's structure and ground state.", "The gap in r²SCAN is typically 20 to 30% too narrow, by our tests."], "caution": "Some of these results are doubtful; see the notes after them.", "structure": {"cell": {"a": 11.914, "c": 12.56}, "sites": [["Sr", "18b", 0.0049, 0.3573, 0], ["C", "18b", 0.1204, 0.022, 0.1416], ["C", "18b", 0.1263, 0.0423, 0.8811], ["O", "18b", 0.141, 0.4278, 0.8132], ["O", "18b", 0.1704, 0.4175, 0.5421], ["N", "18b", 0.023, 0.1247, 0.6405], ["N", "18b", 0.0442, 0.1306, 0.3827]], "relaxed_in": "r²SCAN", "starting_structure": "a measured one from the Crystallography Open Database"}, "values": {"largest_r_pm_per_V": null, "largest_n3r_pm_per_V": null, "largest_n3r_over_the_permittivity_along_the_field_pm_per_V": null}, "ground_state": {"method": "r²SCAN", "program": "dft", "energy_above_hull_meV_per_atom": 0, "magnetic_order": "none"}, "notes_on_the_results": {"notes": ["This run failed a check, so its figures are only in these notes, as calculated, and aren't given as values. The polar vibrations' springs are so weak, above all that of the one at 40 cm⁻¹, that an error of 0.06 eV/Å² in the force constants could change the result by more than a quarter. That vibration's kinetic energy is 49% Sr, 32% O and 11% N.", "The electrons' response keeps r²SCAN's own gap, which is about 4.5 eV on its k-mesh, though a mesh can miss the band edges. The cell is clamped, as above its acoustic resonances, so the part that a piezoelectric strain adds is left out.", "r in pm/V, with its electrons' and its ions' parts in brackets, and x along a and z along c: r₅₁ = −4.94 (−0.08, −4.86), r₂₂ = +2.23 (+1.18, +1.05), r₁₃ = −0.35 (−0.06, −0.30), r₃₃ = −0.21 (−0.10, −0.11), and symmetry gives the rest.", "The largest coefficient for any polarisation of the light and direction of the field is 6.18 pm/V, for light polarised at θ = 51° from z and φ = 30° from x, and a field at θ = 87° from z and φ = 30° from x. The clamped permittivity along that field is 8.91.", "Of that coefficient, taken as positive, the electrons give +0.80 pm/V and the ions +5.38. The ions' largest part comes from the vibration at 40 cm⁻¹ (+5.48 pm/V, with its kinetic energy 49% on Sr, 32% on O and 11% on N). An assumed error of 0.06 eV/Å² in the force constants could change the largest r by about 2.32 pm/V.", "The electrons' refractive index n at low frequency is 1.827 for light polarised across c and 1.530 along it. A field E changes the refractive index n by −n³rE/2.", "The product n³r reaches 31.2 pm/V, for light polarised along [1 −1 −1] and a field at θ = 87° from z and φ = 150° from x. There n is 1.730 and r is 6.02 pm/V, of which the electrons give +0.93 pm/V and the ions +5.09. The ions' largest part comes from the vibration at 40 cm⁻¹ (+5.00 pm/V, with its kinetic energy 49% on Sr, 32% on O and 11% on N). An assumed error of 0.06 eV/Å² in the force constants could change the r in the largest n³r by about 2.13 pm/V.", "The ratio of n³r to the clamped permittivity along the field reaches 3.50 pm/V, for about the same light and field as n³r. That permittivity is 8.91."]}, "run_times": {"this_property": ["r²SCAN DFPT Raman tensors and χ⁽²⁾ with their ground state (42 atoms, 2×2×2 k-mesh, 3×3×3 k-mesh for the density and further k-points of its own for the field's response): 90 s on 16 vCPUs (AMD EPYC).", "r²SCAN DFPT Γ-point phonons, permittivity and Born charges with their ground state (42 atoms, 3×3×3 k-mesh, further k-points of its own for the field's response): 3.0 min on 16 vCPUs (AMD EPYC).", "Together these used 73 vCPU-minutes."]}}